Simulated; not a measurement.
{"formula": "Mg2Ge", "space_group": "Fm-3m", "property": "sound speeds, the Debye temperature, and rough estimates of the thermal conductivity", "method": {"name": "Christoffel's equation for sound, starting from the crystal as relaxed in r²SCAN+D3", "program": "dft", "run_in": "r²SCAN+D3", "by_quantity": ["Debye temperature, longitudinal speed of sound, transverse speed of sound: r²SCAN+D3, from the elastic constants"], "in_general": "The elastic constants, from strained cells in the ground state's own method, give the speeds and the Debye temperature. Cahill's model gives the conductivity of a glass, and Slack's formula a rough one for the crystal, with no scattering calculated and the anharmonicity guessed from Poisson's ratio. In our test on 51 measured crystals, with r²SCAN's elastic constants, Slack's was typically off by a factor of 2.6, either way. The ground state's own program gives the stresses. Our own scripts fit the elastic constants to them, and apply the published formulas."}, "values": {"longitudinal_sound_speed_of_a_polycrystal_in_km/s": 6.32, "shear_sound_speed_of_a_polycrystal_in_km/s": 4.03, "Debye_mean_of_the_sound_speeds_in_km/s": 4.43, "highest_sound_speed_in_any_direction_in_km/s": 6.36, "lowest_sound_speed_in_any_direction_in_km/s": 4.01, "acoustic_impedance_of_a_polycrystal_in_MRayl": 20.1, "Debye_temperature_from_the_elastic_constants_in_K": 478, "least_lattice_thermal_conductivity_at_300_K_by_Cahill's_model_in_W/(m_K)": 0.92, "lattice_thermal_conductivity_at_300_K_by_Slack's_formula_in_W/(m_K)": 50.8}, "structure": {"cell": {"a": 6.326}, "sites": [["Mg", "8c", 0.25, 0.25, 0.25], ["Ge", "4a", 0, 0, 0]], "relaxed_in": "r²SCAN+D3", "starting_structure": "a measured one from the Crystallography Open Database"}, "notes_on_the_results": {"notes": ["Sound, from the elastic constants by the DFT code's r²SCAN+D3: in a polycrystal 6.32 km/s lengthwise and 4.03 in shear, from a bulk modulus of 58.2 GPa, a shear modulus of 51.7 GPa and a density of 3.18 g/cm³. Its acoustic impedance is 20.1 MRayl.", "The three waves' speeds in km/s are 6.36, 4.01 and 4.01 along a. Over all directions they range from 4.01 to 6.36.", "Debye temperature: 478 K, from a mean speed of 4.43 km/s, which is over the single crystal's directions and weights the slowest waves most.", "Cahill's model gives 0.92 W/(m K) at 300 K for the conductivity that its lattice would have as a glass, which is roughly the least that it could have.", "Slack's formula gives 51 W/(m K) at 300 K, for 3 atoms in the primitive cell and a Grüneisen parameter of 1.13, which is only guessed from Poisson's ratio, 0.16. No scattering of phonons was calculated."]}, "run_times": {"this_calculation": ["r²SCAN+D3 relaxation in a fixed cell for the elastic constants, 2 runs (3 atoms, 9×9×9 k-mesh, 3 steps): 15 to 20 s each on 4 vCPUs (Intel Xeon)."]}}